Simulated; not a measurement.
{"formula": "Cu2ZnGeTe2S2", "space_group": "C2", "property": "Raman spectrum", "method": {"name": "harmonic modes at Γ, from force constants, Born charges and Raman tensors by perturbation theory in r²SCAN, with Placzek's formula for a powder's areas at 532 nm and 300 K, off resonance", "program": "The DFT code, with our own scripts for the modes, their symmetries and their areas", "known_error": "In our tests on 40 insulators, half of 110 measured Raman lines were met within 1.4%, and nine in ten within 7%."}, "notes": ["Strongest means of largest area. Widths aren't calculated, and a narrow line may stand taller.", "Only a few kinds of bond are examined in naming a mode's motion, so it may also stretch others.", "Copper's filled 3d levels lie too high in r²SCAN, which often makes the gap far too narrow, so the electrons' response may be several times too large.", "Stability away from Γ wasn't calculated.", "The values leave out spin–orbit coupling.", "The remaining notes are on the crystal's structure and ground state.", "r²SCAN puts Cu's and Ag's filled d levels too high, so such a compound's gap is typically 0.6 to 1.1 eV too narrow, and can close."], "caution": "Some of these results are doubtful; see the notes after them.", "values": {"lines_allowed_by_symmetry": 21, "strongest_line_cm-1": null, "strongest_line_percent_of_area": null, "strongest_line_efficiency_1e-9_per_cm_per_sr": null, "total_efficiency_1e-9_per_cm_per_sr": null, "lines": [{"frequency_cm-1": 66, "symmetry": "A", "area_percent_of_strongest": null, "kinetic_energy_and_motion": "Te 41%, Cu 33%, Zn 18%"}, {"frequency_cm-1": 67, "symmetry": "B", "area_percent_of_strongest": null, "kinetic_energy_and_motion": "Te 41%, Cu 28%, Zn 19%"}, {"frequency_cm-1": 83, "symmetry": "A", "area_percent_of_strongest": null, "kinetic_energy_and_motion": "Cu 73%"}, {"frequency_cm-1": 93, "symmetry": "B", "area_percent_of_strongest": null, "kinetic_energy_and_motion": "Cu 33%, Zn 28%, Te 22%"}, {"frequency_cm-1": 96, "symmetry": "A", "area_percent_of_strongest": null, "kinetic_energy_and_motion": "Cu 49%, Te 32%"}, {"frequency_cm-1": 99, "symmetry": "B", "area_percent_of_strongest": null, "kinetic_energy_and_motion": "Ge 34%, Zn 29%"}, {"frequency_cm-1": 134, "symmetry": "B", "area_percent_of_strongest": null, "kinetic_energy_and_motion": "Cu 77%, Te 15%"}, {"frequency_cm-1": 148, "symmetry": "A", "area_percent_of_strongest": null, "kinetic_energy_and_motion": "Cu 54%, Te 25%, Zn 18%"}, {"frequency_cm-1": 159, "symmetry": "A", "area_percent_of_strongest": null, "kinetic_energy_and_motion": "Te 53%, Zn 29%, Cu 16%"}, {"frequency_cm-1": 163, "symmetry": "B", "area_percent_of_strongest": null, "kinetic_energy_and_motion": "Te 55%, Cu 44%"}, {"frequency_cm-1": 165, "symmetry": "A", "area_percent_of_strongest": null, "kinetic_energy_and_motion": "Te 57%, Cu 35%"}, {"frequency_cm-1": 166, "symmetry": "B", "area_percent_of_strongest": null, "kinetic_energy_and_motion": "Zn 50%, Cu 21%, Te 21%"}, {"frequency_cm-1": 186, "symmetry": "B", "area_percent_of_strongest": null, "kinetic_energy_and_motion": "Cu 26%, Zn 26%, Te 22%"}, {"frequency_cm-1": 191, "symmetry": "A", "area_percent_of_strongest": null, "kinetic_energy_and_motion": "Ge 45%, Te 35%"}, {"frequency_cm-1": 230, "symmetry": "B", "area_percent_of_strongest": null, "kinetic_energy_and_motion": "Ge 66%, Te 26%"}, {"frequency_cm-1": 259, "symmetry": "B", "area_percent_of_strongest": null, "kinetic_energy_and_motion": "S 91%; stretches Cu–S"}, {"frequency_cm-1": 278, "symmetry": "A", "area_percent_of_strongest": null, "kinetic_energy_and_motion": "S 87%; stretches Cu–S"}, {"frequency_cm-1": 285, "symmetry": "A", "area_percent_of_strongest": null, "kinetic_energy_and_motion": "S 86%; stretches Cu–S"}, {"frequency_cm-1": 291, "symmetry": "B", "area_percent_of_strongest": null, "kinetic_energy_and_motion": "S 76%, Zn 16%"}, {"frequency_cm-1": 306, "symmetry": "A", "area_percent_of_strongest": null, "kinetic_energy_and_motion": "S 81%, Ge 18%; stretches Ge–S"}, {"frequency_cm-1": 328, "symmetry": "B", "area_percent_of_strongest": null, "kinetic_energy_and_motion": "S 73%, Ge 26%; stretches Ge–S"}], "optical_modes_by_where_symmetry_allows_them": {"Raman and infrared": "10A + 11B"}, "mean_electronic_permittivity": 11.79}, "structure": {"cell": {"a": 12.555, "b": 5.648, "c": 5.645, "beta": 115.85}, "sites": [["Cu", "4c", 0.2497, 0, 0.3055], ["Zn", "2a", 0, 0.5293, 0], ["Ge", "2b", 0, 0.964, 0.5], ["Te", "4c", 0.1364, 0.2413, 0.8805], ["S", "4c", 0.1242, 0.7493, 0.378]], "relaxed_in": "r²SCAN", "starting_structure": "a calculated one from the Open Quantum Materials Database"}, "ground_state": {"method": "r²SCAN", "program": "dft", "energy_above_hull_meV_per_atom": 58, "magnetic_order": "none"}, "notes_on_the_results": {"notes": ["In r²SCAN the least direct gap is only 0.38 eV, under our limit of 0.7 eV, below which a response of third order depends strongly on the gap, and may not be converged. So the lines' areas are unsettled, and nothing that rests on them counts as a value.", "By the unsettled areas, the line of largest area, at 191 cm⁻¹ and of symmetry A, has an efficiency of 92182 × 10⁻⁹ per cm and steradian, and 38% of the area of all the transverse lines. Together, they have 242363 × 10⁻⁹ per cm and steradian.", "In the vibration at 191 cm⁻¹, with the largest move of an atom taken as 0.1 Å, the first-order changes of length include +0.01 to +0.03 Å for Cu–S (2.28 Å long), +0.04 Å for Zn–S (2.37 Å long), +0.01 to +0.02 Å for Cu–Te (2.57 to 2.58 Å long) and −0.11 Å for Ge–Te (2.61 Å long).", "With a least direct gap of only 0.38 eV in r²SCAN, the Raman strengths are rough, and in our test a gap of 1.2 eV gave ZnO the wrong strongest line. They grow fast as a gap narrows, so any error in the gap shows in them, and a laser of 2.33 eV that is near the real gap, or above it, gives other strengths, by resonance.", "Polar modes are given at their transverse frequencies, with only the Raman area that is scattered within about 15 cm⁻¹ of those. Their longitudinal and oblique waves scatter at other frequencies, up to 341 cm⁻¹, and are left out of the lines, the total and the shares."]}, "run_times": {"this_property": ["r²SCAN DFPT Γ-point phonons, permittivity and Born charges with their ground state (8 atoms, 216 k-points, further k-points of its own for the field's response): 2.4 min on 16 vCPUs (AMD EPYC).", "r²SCAN DFPT Raman tensors and χ⁽²⁾ with their ground state (8 atoms, 4×4×4 k-mesh, 8×8×8 k-mesh for the density and further k-points of its own for the field's response): 34 min on 16 vCPUs (AMD EPYC).", "Together these used 9.6 vCPU-hours."]}}